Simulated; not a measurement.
{"material": "amorphous Ga₀.₈Ta₀.₂O₁.₇ on GaN", "family": "amorphous insulators on GaN and silicon carbide", "design": {"channel": "GaN", "host": "Ga", "guest": "Ta", "share": 0.2, "nitrogen": 0}, "what": "one cell of amorphous Ga₀.₈Ta₀.₂O₁.₇", "formula": "Ga35Ta9O75", "method": "Quenched from the melt with the learned potential PET-MAD, which also gave the vibrations, and relaxed with its cell in r²SCAN (our DFT code). The gap with vibrations is from one snapshot, so its difference from the gap at rest is noisy. A gap is at Γ. It passes over one filled level for every 20 anions, and up to as many empty ones that are spread over fewer than ten atoms. The optical permittivity is from r²SCAN in VASP.", "check_against_measurements": {"summary": "Barriers for holes were compared with 18 photoemission values from three groups, mostly of simple oxides on GaN. A change of insulator within one group's values was 0.63 eV off, against 1.03 eV for predicting no change, but among the metal oxides alone it was hardly better than predicting no change. Barriers for electrons failed the same check (1.6 eV off, no better than no change), and oxynitrides, the interface's own dipole and the other properties are unchecked.", "properties": {"barrier for holes": {"bar": "missed, with an error in a change of 0.63 eV, where 0.5 was allowed and predicting no change gives 1.03", "least_change_taken_as_resolved": "0.65 eV"}}, "failed": {"barrier for electrons": "an error in a change of 1.63 eV, against a bar of 0.50 and 1.60 for predicting no change"}}, "known_limit": "Against 12 measured cases on GaN and SiC, ten of this method's conduction edges were within about 0.8 eV, as often high as low. MgO's was about 3 eV too low, and that of an oxide of Al and Ti 1.5 eV too high. So a change in the barrier for electrons between insulators was no better than predicting none.", "caveats": ["By our own rule, a cell is partly crystallised if its cations' strongest Bragg peak is over half a perfect crystal's. Glassy ones have 0.15 to 0.4 of it, and some lie between.", "The hybrid's gaps of these glasses can miss those of real films by about 2 eV either way. Silica's is 9.9 eV against a measured 8.9 (Afanas'ev and Stesmans, 2000), and MgO's barriers on GaN are 2.3 eV for holes and 0.1 for electrons, against a measured 1.2 and 2.8 (Supardan and colleagues, 2019)."], "quench_ps": 15.3, "partly_crystallised": false, "density_g_cm3": 5.667, "optical_permittivity_zz": 3.517, "gap_ev": {"r2scan": 3.433, "hse06": 4.565, "dielectric_dependent_pbe0": 5.654, "dielectric_dependent_pbe0_with_vibrations": 5.387}, "cations": {"Ga": {"anions_around": 4.457, "median_bond_angstrom": 1.888}, "Ta": {"anions_around": 6.222, "median_bond_angstrom": 2.009}}, "largest_force_left_ev_angstrom": 0.046, "structure_from_learned_potential": {"lattice_angstrom": [[11.614, 0.0, 0.0], [0.0, 11.614, 0.0], [0.0, 0.0, 11.614]], "sites_fractional": [["O", 0.6929, 0.2773, 0.8969], ["O", 0.672, 0.9611, 0.4302], ["O", 0.5524, 0.2143, 0.0886], ["O", 0.9795, 0.9281, 0.8724], ["O", 0.8113, 0.5291, 0.2495], ["O", 0.1324, 0.7791, 0.016], ["O", 0.1577, 0.5888, 0.5508], ["Ta", 0.1923, 0.0734, 0.7276], ["O", 0.4272, 0.6026, 0.0848], ["O", 0.9584, 0.755, 0.5823], ["O", 0.6224, 0.3785, 0.684], ["O", 0.5753, 0.7845, 0.2774], ["O", 0.252, 0.7088, 0.212], ["O", 0.3569, 0.8616, 0.0718], ["Ga", 0.1944, 0.2815, 0.9715], ["O", 0.9038, 0.1474, 0.9186], ["Ga", 0.6414, 0.102, 0.1715], ["Ga", 0.9127, 0.4569, 0.6511], ["O", 0.2102, 0.1731, 0.856], ["Ta", 0.7844, 0.4978, 0.0988], ["O", 0.1728, 0.8151, 0.447], ["Ga", 0.2225, 0.3687, 0.2651], ["Ta", 0.5109, 0.975, 0.4247], ["Ga", 0.8, 0.2294, 0.0019], ["Ga", 0.8073, 0.7063, 0.6186], ["O", 0.8589, 0.3292, 0.7349], ["Ga", 0.4735, 0.8861, 0.1836], ["O", 0.9923, 0.6734, 0.358], ["O", 0.1095, 0.9456, 0.6616], ["Ga", 0.0127, 0.8073, 0.4417], ["Ga", 0.1493, 0.4986, 0.6841], ["Ga", 0.7747, 0.7009, 0.8995], ["O", 0.5484, 0.6275, 0.6594], ["O", 0.7013, 0.9694, 0.8347], ["Ta", 0.9106, 0.0148, 0.253], ["O", 0.9314, 0.9747, 0.0934], ["Ga", 0.0577, 0.915, 0.0141], ["O", 0.8114, 0.8307, 0.9862], ["O", 0.6122, 0.4661, 0.0883], ["O", 0.7169, 0.0875, 0.0278], ["Ga", 0.5635, 0.6027, 0.9918], ["O", 0.7569, 0.133, 0.644], ["Ga", 0.0758, 0.5448, 0.4201], ["O", 0.7754, 0.5547, 0.6577], ["O", 0.8803, 0.9558, 0.65], ["Ga", 0.3386, 0.5029, 0.8938], ["O", 0.1908, 0.5484, 0.9908], ["O", 0.8664, 0.7391, 0.776], ["O", 0.9431, 0.9381, 0.3929], ["Ga", 0.8527, 0.5935, 0.3833], ["Ga", 0.476, 0.0417, 0.7407], ["O", 0.124, 0.7466, 0.7692], ["Ga", 0.0887, 0.2642, 0.5131], ["Ga", 0.725, 0.8073, 0.1162], ["O", 0.5016, 0.5118, 0.8679], ["O", 0.1215, 0.4804, 0.289], ["O", 0.7043, 0.6565, 0.0765], ["O", 0.4747, 0.8725, 0.7838], ["Ga", 0.5817, 0.1616, 0.9336], ["O", 0.2798, 0.4723, 0.7554], ["O", 0.4494, 0.1165, 0.4647], ["Ga", 0.0414, 0.5116, 0.9278], ["Ga", 0.9137, 0.1065, 0.6043], ["O", 0.8039, 0.8559, 0.241], ["O", 0.5548, 0.5467, 0.3227], ["O", 0.8249, 0.3412, 0.1013], ["O", 0.1606, 0.0318, 0.0308], ["Ga", 0.2637, 0.7046, 0.5251], ["Ga", 0.2351, 0.8373, 0.3016], ["O", 0.0228, 0.1333, 0.2405], ["O", 0.9284, 0.499, 0.4879], ["O", 0.1804, 0.2676, 0.1381], ["O", 0.2617, 0.1016, 0.3226], ["O", 0.7287, 0.5413, 0.8851], ["Ta", 0.1759, 0.0935, 0.1913], ["O", 0.0147, 0.5308, 0.769], ["Ga", 0.8347, 0.9881, 0.9367], ["O", 0.3397, 0.3504, 0.975], ["Ga", 0.7027, 0.2509, 0.7358], ["O", 0.5359, 0.0244, 0.2569], ["O", 0.5942, 0.8902, 0.073], ["Ta", 0.5206, 0.7876, 0.6492], ["O", 0.0288, 0.1484, 0.7148], ["O", 0.5559, 0.9732, 0.6131], ["O", 0.3478, 0.6435, 0.4134], ["Ta", 0.6283, 0.517, 0.753], ["O", 0.382, 0.3726, 0.2168], ["Ga", 0.9742, 0.2526, 0.8172], ["O", 0.3827, 0.8975, 0.3246], ["O", 0.6877, 0.8089, 0.6486], ["Ga", 0.2751, 0.7922, 0.7937], ["O", 0.7587, 0.7015, 0.4524], ["Ga", 0.7191, 0.9745, 0.6704], ["O", 0.3397, 0.6908, 0.8974], ["O", 0.1965, 0.1622, 0.5757], ["O", 0.7776, 0.102, 0.2537], ["O", 0.2525, 0.9433, 0.8445], ["O", 0.9602, 0.1846, 0.4796], ["O", 0.3426, 0.7636, 0.6492], ["O", 0.6099, 0.7286, 0.888], ["Ga", 0.3018, 0.1698, 0.4583], ["Ga", 0.4905, 0.4937, 0.1947], ["Ga", 0.4007, 0.2626, 0.1005], ["Ga", 0.3209, 0.9992, 0.9834], ["O", 0.0582, 0.3474, 0.9184], ["Ga", 0.7116, 0.8244, 0.3645], ["O", 0.3417, 0.0588, 0.6714], ["O", 0.4751, 0.0321, 0.9227], ["Ta", 0.2629, 0.6959, 0.0533], ["O", 0.5579, 0.1701, 0.7744], ["O", 0.0642, 0.3797, 0.6172], ["O", 0.3357, 0.1163, 0.1009], ["Ta", 0.0, 0.8401, 0.7298], ["Ga", 0.4891, 0.6779, 0.3692], ["O", 0.5026, 0.8063, 0.4872], ["O", 0.219, 0.3044, 0.4142], ["Ga", 0.5777, 0.888, 0.9117], ["O", 0.1331, 0.9334, 0.2281], ["O", 0.9175, 0.5537, 0.016]]}, "structure_after_r2scan": {"lattice_angstrom": [[11.65, -0.029, -0.388], [-0.029, 11.821, -0.029], [-0.388, -0.029, 11.223]], "sites_fractional": [["O", 0.6862, 0.2896, 0.8984], ["O", 0.6891, 0.958, 0.4559], ["O", 0.5573, 0.2105, 0.1044], ["O", 0.9876, 0.9383, 0.877], ["O", 0.7911, 0.5712, 0.2179], ["O", 0.1316, 0.7832, 0.0037], ["O", 0.1618, 0.5967, 0.5523], ["Ta", 0.1873, 0.0815, 0.7246], ["O", 0.4042, 0.598, 0.0918], ["O", 0.9574, 0.7597, 0.5826], ["O", 0.6158, 0.3919, 0.6893], ["O", 0.5863, 0.7842, 0.2768], ["O", 0.2476, 0.7306, 0.2175], ["O", 0.3494, 0.8781, 0.0822], ["Ga", 0.1913, 0.2757, 0.976], ["O", 0.9049, 0.168, 0.9244], ["Ga", 0.652, 0.0969, 0.1744], ["Ga", 0.888, 0.4676, 0.6452], ["O", 0.2135, 0.1748, 0.8585], ["Ta", 0.7237, 0.4945, 0.0854], ["O", 0.1804, 0.8097, 0.4487], ["Ga", 0.2203, 0.3646, 0.261], ["Ta", 0.5216, 0.9668, 0.4314], ["Ga", 0.799, 0.2427, 0.0096], ["Ga", 0.8081, 0.7121, 0.6218], ["O", 0.8527, 0.3353, 0.7232], ["Ga", 0.4829, 0.8865, 0.1814], ["O", 0.9899, 0.6563, 0.3601], ["O", 0.1024, 0.9595, 0.6535], ["Ga", 0.0231, 0.7894, 0.4409], ["Ga", 0.1579, 0.4785, 0.6592], ["Ga", 0.8418, 0.6684, 0.9125], ["O", 0.5434, 0.6237, 0.6409], ["O", 0.7271, 0.9723, 0.8333], ["Ta", 0.9185, 0.0013, 0.2532], ["O", 0.9198, 0.9663, 0.0825], ["Ga", 0.0681, 0.9199, 0.0365], ["O", 0.7791, 0.7903, 0.9854], ["O", 0.5856, 0.4314, 0.1153], ["O", 0.7187, 0.1019, 0.0259], ["Ga", 0.5012, 0.6527, 0.9642], ["O", 0.756, 0.139, 0.642], ["Ga", 0.0689, 0.5234, 0.4261], ["O", 0.7687, 0.5681, 0.6773], ["O", 0.8808, 0.9621, 0.647], ["Ga", 0.335, 0.4715, 0.9019], ["O", 0.2069, 0.5556, 0.9702], ["O", 0.8856, 0.7417, 0.7802], ["O", 0.9573, 0.9238, 0.3946], ["Ga", 0.8416, 0.5967, 0.3712], ["Ga", 0.4682, 0.0414, 0.7518], ["O", 0.1352, 0.7635, 0.7642], ["Ga", 0.0885, 0.2467, 0.4739], ["Ga", 0.7029, 0.7764, 0.1289], ["O", 0.4867, 0.5183, 0.8697], ["O", 0.1281, 0.4757, 0.2912], ["O", 0.6267, 0.6463, 0.0756], ["O", 0.4993, 0.8918, 0.8056], ["Ga", 0.5756, 0.175, 0.9368], ["O", 0.272, 0.4346, 0.7575], ["O", 0.4532, 0.1062, 0.4537], ["Ga", 0.0576, 0.5156, 0.9067], ["Ga", 0.909, 0.1091, 0.5977], ["O", 0.805, 0.8468, 0.2387], ["O", 0.5643, 0.5511, 0.3332], ["O", 0.8192, 0.3653, 0.1001], ["O", 0.1648, 0.0472, 0.0429], ["Ga", 0.2751, 0.6985, 0.5213], ["Ga", 0.2363, 0.8647, 0.3088], ["O", 0.0183, 0.1285, 0.2339], ["O", 0.9025, 0.4952, 0.484], ["O", 0.1674, 0.2648, 0.135], ["O", 0.2317, 0.0293, 0.3643], ["O", 0.7293, 0.539, 0.909], ["Ta", 0.1772, 0.1042, 0.2161], ["O", 0.0235, 0.5102, 0.7378], ["Ga", 0.8542, 0.0136, 0.932], ["O", 0.3413, 0.3375, 0.9905], ["Ga", 0.6922, 0.2561, 0.7301], ["O", 0.5568, 0.0129, 0.2605], ["O", 0.5937, 0.8825, 0.0609], ["Ta", 0.5297, 0.788, 0.6714], ["O", 0.0259, 0.1596, 0.7135], ["O", 0.5503, 0.9702, 0.6177], ["O", 0.3623, 0.6354, 0.4175], ["Ta", 0.6182, 0.5305, 0.7585], ["O", 0.3783, 0.3759, 0.2334], ["Ga", 0.969, 0.2631, 0.8141], ["O", 0.3975, 0.892, 0.3287], ["O", 0.6944, 0.8131, 0.6581], ["Ga", 0.284, 0.8117, 0.7948], ["O", 0.7584, 0.7018, 0.4537], ["Ga", 0.72, 0.9793, 0.6571], ["O", 0.3583, 0.7247, 0.9135], ["O", 0.197, 0.1795, 0.5801], ["O", 0.7884, 0.0874, 0.2635], ["O", 0.2582, 0.9591, 0.8423], ["O", 0.9561, 0.1689, 0.4631], ["O", 0.3546, 0.7705, 0.6558], ["O", 0.5922, 0.714, 0.8371], ["Ga", 0.3039, 0.1149, 0.488], ["Ga", 0.4766, 0.5017, 0.2076], ["Ga", 0.4121, 0.2605, 0.1269], ["Ga", 0.3196, 0.0179, 0.997], ["O", 0.0641, 0.3546, 0.9121], ["Ga", 0.7249, 0.833, 0.3718], ["O", 0.3355, 0.0502, 0.6527], ["O", 0.4448, 0.0794, 0.9234], ["Ta", 0.2616, 0.7063, 0.0591], ["O", 0.5621, 0.1653, 0.7672], ["O", 0.0961, 0.3911, 0.5312], ["O", 0.3385, 0.1237, 0.1502], ["Ta", 0.0045, 0.8502, 0.7301], ["Ga", 0.5044, 0.6785, 0.3872], ["O", 0.5182, 0.8018, 0.4956], ["O", 0.2043, 0.2349, 0.3576], ["Ga", 0.6417, 0.8608, 0.9056], ["O", 0.1122, 0.9321, 0.2116], ["O", 0.9497, 0.5823, 0.9869]]}, "run_times": ["r²SCAN and HSE06 on the channel's crystal in our DFT code (4 atoms): 11 s on 16 vCPUs (Intel Xeon).", "melt, quench and vibrations of the glass with PET-MAD, 6 runs (119 atoms): 1,304 to 4,100 s each on 4 vCPUs (AMD EPYC, Intel Xeon).", "r²SCAN relaxation of the glass in our DFT code, 6 runs (119 atoms): 457 to 924 s each on 16 vCPUs (AMD EPYC, Intel Xeon).", "levels of the glass in our DFT code, once with HSE06 and twice with dielectric-dependent PBE0, 6 runs (119 atoms): 410 to 1,255 s each on 16 vCPUs (AMD EPYC, Intel Xeon).", "melt and quench of the insulator on the channel with PET-MAD, 10 runs (296 atoms): 1,293 to 9,352 s each on 16 vCPUs (AMD EPYC).", "r²SCAN relaxation of the stack in our DFT code, 10 runs (386 atoms): 459 to 924 s each on 16 vCPUs (Intel Xeon)."]}